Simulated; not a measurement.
{"series": "Crystals in Pm-3m with 1 Mg and 1 X in the primitive cell (further candidates)", "what_changes": "the element X, and at times its site or the structure's type", "about": "These values are gathered from the members' own records, and the series may have further members that aren't given here. A pair of members is compared in the methods that have both. The methods disagree on it if two put it in opposite orders, each by more than any stated margin, and it's otherwise too close to tell if one is within that margin. Signs are counted likewise. A percentage is null where the mean size is within the margin. Agreement between methods doesn't show that they're right.", "quantities": [{"quantity": "the mean ρλ at 295 K, in 1e-16 Ω m²", "methods_and_checks": ["Plane-wave PAW DFT, on perfect crystals, each at its functional's own 0 K lattice."], "members": [{"member": "MgRh (space group Pm-3m)", "note": "In HSE06 the program warned of a possible lower state, with a gap or unpaired spins, though true metals can get that warning too. A search of the primitive cell found none.", "r²SCAN": 7.73, "PBEsol": 7.61, "RPBE": 8.08, "r²SCAN with spin–orbit coupling": 7.77, "LAK": 7.73, "TASK": 7.72, "HSE06": 7.85}, {"member": "MgAg (space group Pm-3m)", "r²SCAN": 9.23, "PBEsol": 9.08, "RPBE": 9.48, "r²SCAN with spin–orbit coupling": 9.28, "LAK": 9.22, "TASK": 9.41, "HSE06": 9.17}, {"member": "MgAu (space group Pm-3m)", "r²SCAN": 8.79, "PBEsol": 8.69, "RPBE": 9.1, "r²SCAN with spin–orbit coupling": 8.97, "LAK": 8.78, "TASK": 8.78, "HSE06": 8.83}], "agreement": {"margin": 0.05, "all methods": {"on_each_member's_sign": {"agree": 3, "disagree": 0}, "on_each_pair's_order": {"agree": 3, "disagree": 0}}, "PBEsol against r²SCAN": {"on_each_member's_sign": {"agree": 3, "disagree": 0}, "on_each_pair's_order": {"agree": 3, "disagree": 0}, "mean_difference": -0.123, "mean_absolute_difference_as_percent_of_the_mean_size": 1.4, "mean_absolute_difference_in_changes_between_members_as_percent_of_their_mean_size": 3.3}, "RPBE against r²SCAN": {"on_each_member's_sign": {"agree": 3, "disagree": 0}, "on_each_pair's_order": {"agree": 3, "disagree": 0}, "mean_difference": 0.303, "mean_absolute_difference_as_percent_of_the_mean_size": 3.5, "mean_absolute_difference_in_changes_between_members_as_percent_of_their_mean_size": 6.7}, "r²SCAN with spin–orbit coupling against r²SCAN": {"on_each_member's_sign": {"agree": 3, "disagree": 0}, "on_each_pair's_order": {"agree": 3, "disagree": 0}, "mean_difference": 0.09, "mean_absolute_difference_as_percent_of_the_mean_size": 1.0, "mean_absolute_difference_in_changes_between_members_as_percent_of_their_mean_size": 9.3}, "LAK against r²SCAN": {"on_each_member's_sign": {"agree": 3, "disagree": 0}, "on_each_pair's_order": {"agree": 3, "disagree": 0}, "mean_difference": -0.00667, "mean_absolute_difference_as_percent_of_the_mean_size": 0.1, "mean_absolute_difference_in_changes_between_members_as_percent_of_their_mean_size": 0.7}, "TASK against r²SCAN": {"on_each_member's_sign": {"agree": 3, "disagree": 0}, "on_each_pair's_order": {"agree": 3, "disagree": 0}, "mean_difference": 0.0533, "mean_absolute_difference_as_percent_of_the_mean_size": 0.8, "mean_absolute_difference_in_changes_between_members_as_percent_of_their_mean_size": 12.7}, "HSE06 against r²SCAN": {"on_each_member's_sign": {"agree": 3, "disagree": 0}, "on_each_pair's_order": {"agree": 3, "disagree": 0}, "mean_difference": 0.0333, "mean_absolute_difference_as_percent_of_the_mean_size": 0.9, "mean_absolute_difference_in_changes_between_members_as_percent_of_their_mean_size": 12.0}}}, {"quantity": "the bulk's mean phonon-limited resistivity at 295 K, in µΩ cm", "methods_and_checks": ["Plane-wave PAW DFT, on perfect crystals, each at its functional's own 0 K lattice. The linearised Boltzmann equation was solved with harmonic phonons and their couplings from density-functional perturbation theory. It leaves out thermal expansion, anharmonicity, defects, and scattering by other electrons or by spins. A mean resistivity is that of the mean conductivity. A mean free path is the Fermi surface's ρλ over the resistivity, unless it's weighted by the current. This method missed its lab check. At room temperature the main method differed from the measured phonon-limited resistivities of 10 compounds by a factor of 1.6 on average (7 too low). Studies of one compound can differ by 70%. It differed from 16 less certain values, most of which include defects' resistance, by a factor of 1.9 on average (15 too low)."], "members": [{"member": "MgRh (space group Pm-3m)", "r²SCAN": 4.22, "PBEsol": 4.97, "RPBE": 5.0, "r²SCAN with spin–orbit coupling": 4.39}, {"member": "MgAg (space group Pm-3m)", "r²SCAN": 3.67, "PBEsol": 3.68, "RPBE": 3.94, "r²SCAN with spin–orbit coupling": 3.73}, {"member": "MgAu (space group Pm-3m)", "r²SCAN": 5.73, "PBEsol": 5.58, "RPBE": 6.1, "r²SCAN with spin–orbit coupling": 7.04}], "agreement": {"margin": 0.05, "all methods": {"on_each_member's_sign": {"agree": 3, "disagree": 0}, "on_each_pair's_order": {"agree": 3, "disagree": 0}}, "PBEsol against r²SCAN": {"on_each_member's_sign": {"agree": 3, "disagree": 0}, "on_each_pair's_order": {"agree": 3, "disagree": 0}, "mean_difference": 0.203, "mean_absolute_difference_as_percent_of_the_mean_size": 6.7, "mean_absolute_difference_in_changes_between_members_as_percent_of_their_mean_size": 43.7}, "RPBE against r²SCAN": {"on_each_member's_sign": {"agree": 3, "disagree": 0}, "on_each_pair's_order": {"agree": 3, "disagree": 0}, "mean_difference": 0.473, "mean_absolute_difference_as_percent_of_the_mean_size": 10.4, "mean_absolute_difference_in_changes_between_members_as_percent_of_their_mean_size": 24.8}, "r²SCAN with spin–orbit coupling against r²SCAN": {"on_each_member's_sign": {"agree": 3, "disagree": 0}, "on_each_pair's_order": {"agree": 3, "disagree": 0}, "mean_difference": 0.513, "mean_absolute_difference_as_percent_of_the_mean_size": 11.3, "mean_absolute_difference_in_changes_between_members_as_percent_of_their_mean_size": 60.7}}}, {"quantity": "the mean resistivity of a 10 nm square line with diffuse walls at 295 K, in µΩ cm", "methods_and_checks": ["Plane-wave PAW DFT, on perfect crystals, each at its functional's own 0 K lattice. Each film or square line is a flawless single crystal at 295 K, with the bulk's bands, and with walls that are assumed to scatter every electron diffusely. Grain boundaries, liners, surface states and confinement are left out, so the narrowest widths only show that model's limit. It's solved in the relaxation-time approximation, in which each state takes the transport time of the nearest patch of the Fermi surface in the bulk's full Boltzmann solution for scattering by phonons. A mean is over 192 evenly spread orientations, as for long grains in series. This model passed its lab check on elemental metals' films. With diffuse faces the main method differed from 16 measured rises in resistivity of thin single-crystal films, of 6 elemental metals and nearly all from one laboratory, by 39% on average (12 too low), where our limit for passing is 50%, and gave about half of the one magnet's. It differed from 12 less certain values by a factor of 1.5 on average. An earlier study of this model missed a stricter limit on more films. Lines are unchecked. No compound has a firm check."], "members": [{"member": "MgRh (space group Pm-3m)", "r²SCAN": 11.8, "PBEsol": 12.5, "RPBE": 12.9, "r²SCAN with spin–orbit coupling": 12.0}, {"member": "MgAg (space group Pm-3m)", "r²SCAN": 12.8, "PBEsol": 12.7, "RPBE": 13.3, "r²SCAN with spin–orbit coupling": 12.9}, {"member": "MgAu (space group Pm-3m)", "r²SCAN": 14.5, "PBEsol": 14.3, "RPBE": 15.1, "r²SCAN with spin–orbit coupling": 16.0}], "agreement": {"margin": 0.2, "all methods": {"on_each_member's_sign": {"agree": 3, "disagree": 0}, "on_each_pair's_order": {"agree": 2, "disagree": 0, "too_close_to_tell": 1}}, "PBEsol against r²SCAN": {"on_each_member's_sign": {"agree": 3, "disagree": 0}, "on_each_pair's_order": {"agree": 2, "disagree": 0, "too_close_to_tell": 1}, "mean_difference": 0.133, "mean_absolute_difference_as_percent_of_the_mean_size": 2.6, "mean_absolute_difference_in_changes_between_members_as_percent_of_their_mean_size": 33.3}, "RPBE against r²SCAN": {"on_each_member's_sign": {"agree": 3, "disagree": 0}, "on_each_pair's_order": {"agree": 3, "disagree": 0}, "mean_difference": 0.733, "mean_absolute_difference_as_percent_of_the_mean_size": 5.6, "mean_absolute_difference_in_changes_between_members_as_percent_of_their_mean_size": 22.2}, "r²SCAN with spin–orbit coupling against r²SCAN": {"on_each_member's_sign": {"agree": 3, "disagree": 0}, "on_each_pair's_order": {"agree": 3, "disagree": 0}, "mean_difference": 0.6, "mean_absolute_difference_as_percent_of_the_mean_size": 4.6, "mean_absolute_difference_in_changes_between_members_as_percent_of_their_mean_size": 51.9}}}]}